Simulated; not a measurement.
{"material": "amorphous SiO₂/largely crystalline HfO₂ with an oxide layer of 75% Gd and 25% Mg", "family": "dipole layers between amorphous silica and largely crystalline hafnia", "design": {"dopant": "Gd", "codopant": "Mg", "share": 25}, "added_cations_1e14_per_cm2": {"Gd": 5.44, "Mg": 1.81}, "method": "Learned potentials made this structure. NEP89 quenched the two films, and PET-MAD relaxed them, and then, with every mass set to 25 u, melted the middle of the stack at 5000 K, held it at 3200 K for 4.5 ps, cooled it to 1400 K in 9 ps and then to 100 K, and relaxed it. r²SCAN in VASP at 420 eV (PAW, Γ point, dipole correction) then relaxed it for up to 12 steps, towards 0.12 eV/Å. Atoms tagged 0 stayed where the potentials put them, and those tagged 2 moved as one body. A threshold shift is the vacuum step of a blank, which is the same stack with a layer of HfO₂, less this stack's. The learned potential is poor for open 4f shells, so it melted Y in place of Gd, and only the DFT relaxation tells the two apart. There Gd is trivalent, with its 4f electrons held in the core, so their levels are left out of the gap. Our DFT code has no PAW file of Eu, Gd or Yb with 4f in the core, so VASP calculated these cells. The undoped ones are our DFT code's.", "check_against_measurements": "This method missed its check: for six elements, differences between mean shifts were 0.32 V off, where 0.25 was allowed and predicting no change gives 0.44. That supports a large change's direction, and not its size. The other quantities are unchecked. Measured with Gd alone, in other stacks: about −0.35 V from a cap of unknown dose, though +0.11 V without the gate's silicon overlayer (Caraveo-Frescas et al., Applied Physics Letters, 2012).", "limits": "There is no silicon channel, gate metal or fixed charge, and the layer was put at the interface by hand. The potentials have no explicit long-range electrostatics. PET-MAD's energies favour large dipoles more than r²SCAN's do, so it probably exaggerates differences between layers. The slab's free faces can set its gap. The melt's height is fixed by an assumed volume for each oxide, which the added thickness mostly repeats.", "note": "This is one small glass. Its step scatters from glass to glass by 0.6 to 1.2 V, depending on the layer, so only the mean of many is a prediction. A state's shares are of its weight inside VASP's PAW spheres, and another division would give other shares.", "zero_of_the_shifts": "The blank only adds HfO₂ to HfO₂, which should shift nothing, yet its vacuum step lies 0.26 ± 0.05 V from that of the stack with no layer, for an unknown cause. So the zero of these shifts is unsure by about that much, and those from the blank were mostly more negative than the measured ones.", "threshold_shift_of_all_cells_V": {"mean": -0.456, "standard_error": 0.075, "cells": 126, "mean_from_the_stack_with_no_layer": -0.186}, "r2SCAN": {"vacuum_step_hafnia_less_silica_eV": -0.372, "slab_gap_eV": 4.352, "highest_filled_state_shares": {"O": 0.91, "Si": 0.0, "Hf": 0.09, "Mg": 0.0, "Gd": 0.0}, "lowest_empty_state_shares": {"O": 0.38, "Si": 0.17, "Hf": 0.13, "Mg": 0.02, "Gd": 0.29}, "threshold_shift_V": -0.596, "largest_force_left_eV_per_angstrom": 0.086, "dopants": {"Gd": {"effective_coordination_number": 5.15, "oxygen_bond_angstrom": 2.296, "share_of_its_oxygens_on_Si": 0.74, "share_of_its_oxygens_on_Hf": 0.44}, "Mg": {"effective_coordination_number": 3.91, "oxygen_bond_angstrom": 1.96, "share_of_its_oxygens_on_Si": 0.86, "share_of_its_oxygens_on_Hf": 0.14}}, "Si_O_Si_bridges": 35, "oxygens_on_one_Si": 26, "O_O_bonds": 0}, "structure_from_the_learned_potentials": {"cell_angstrom": [10.5, 10.5, 29.0], "elements": "O O O Si O O Si O O Si Si Si O O Si Si O Si O Si O Si Si Si O O Si O Si O O O Si Si O O Si O O Si O O Si O O O O O O O O O O Si O Si Si O O Si O O O O O O O O Si O O O O Hf Hf O O O O O O O O Hf Hf O O Hf O O O Hf O O O O Hf Hf O O O O Hf O Hf O O O Hf O Hf Hf O O O O O Hf Hf Hf O O O Hf Hf O O Hf O Hf O O O Hf O Hf O O O O Hf O Hf O O O O O O Mg Gd Gd O O Gd Mg O Gd Gd O O O Gd", "tags": "0110111100111100010000100000110111010111101111010000110011100111100010102121122122212112121111111122221112222122121112211221221112222211211222111111111111111111111", "positions_angstrom": [[9.99, 1.163, 5.346], [7.041, 1.126, 10.971], [7.023, 6.239, 9.912], [6.334, 0.602, 7.136], [10.486, 8.369, 9.283], [6.609, 0.053, 13.822], [0.852, 5.362, 18.952], [0.937, 9.594, 11.4], [8.33, 4.993, 7.839], [7.31, 4.896, 9.103], [0.144, 1.361, 9.039], [3.715, 7.528, 9.263], [7.922, 9.218, 10.585], [9.77, 3.763, 12.382], [10.016, 8.405, 7.727], [2.273, 7.023, 6.956], [2.165, 5.665, 6.058], [6.342, 5.941, 14.099], [5.89, 4.426, 8.422], [10.462, 2.546, 6.136], [2.137, 4.033, 8.128], [7.879, 7.685, 5.913], [3.772, 2.91, 11.711], [8.198, 4.75, 6.222], [9.816, 9.944, 7.226], [5.176, 10.099, 6.584], [4.969, 8.501, 6.806], [7.59, 0.715, 6.118], [2.866, 1.745, 14.104], [5.214, 6.291, 12.918], [8.616, 7.689, 7.351], [3.207, 3.115, 13.256], [9.69, 4.823, 11.152], [1.225, 9.275, 9.847], [2.608, 6.528, 8.481], [8.302, 4.14, 10.327], [9.007, 10.452, 5.901], [0.958, 2.362, 10.079], [2.977, 3.904, 10.676], [7.81, 0.159, 9.93], [0.26, 7.031, 14.821], [3.49, 7.952, 6.362], [4.866, 7.455, 16.242], [8.531, 10.363, 15.625], [9.26, 0.901, 9.681], [1.389, 1.365, 13.528], [8.546, 9.016, 5.149], [9.516, 6.366, 11.674], [6.987, 0.029, 8.501], [0.841, 7.789, 7.006], [8.214, 6.169, 5.379], [1.482, 3.083, 5.775], [4.18, 6.724, 10.558], [4.174, 7.295, 12.114], [6.249, 7.796, 6.068], [5.566, 3.624, 7.024], [1.689, 3.844, 9.692], [5.649, 6.206, 15.566], [1.217, 0.157, 8.99], [2.477, 4.132, 6.543], [10.492, 2.224, 7.718], [3.376, 1.363, 11.281], [5.138, 8.623, 11.959], [2.745, 8.771, 9.67], [5.359, 2.898, 11.788], [5.664, 2.043, 7.336], [4.088, 3.887, 6.395], [4.992, 8.235, 8.395], [8.257, 0.03, 13.987], [6.736, 4.058, 5.975], [0.496, 4.851, 10.149], [9.41, 3.754, 5.792], [3.555, 0.432, 21.837], [6.12, 2.195, 18.014], [2.142, 5.689, 22.322], [10.047, 9.158, 19.819], [2.333, 9.28, 20.22], [8.763, 2.19, 23.801], [8.765, 9.186, 23.802], [7.482, 9.176, 20.125], [1.027, 0.439, 22.036], [6.278, 3.94, 22.037], [0.705, 9.19, 23.848], [1.545, 7.024, 16.434], [10.059, 0.438, 23.429], [4.102, 3.139, 17.973], [0.309, 8.638, 16.819], [2.143, 9.189, 22.322], [6.356, 3.884, 19.124], [8.764, 5.69, 23.804], [4.012, 0.573, 13.809], [8.41, 3.925, 19.55], [8.033, 2.114, 20.27], [2.65, 2.272, 20.128], [7.875, 5.781, 20.167], [4.848, 9.146, 19.762], [3.671, 7.415, 19.656], [5.172, 0.404, 15.525], [8.806, 7.433, 21.844], [3.513, 9.187, 23.795], [8.807, 0.434, 21.846], [0.704, 2.19, 23.85], [9.07, 1.498, 16.768], [2.296, 7.806, 18.18], [1.08, 9.449, 18.527], [6.279, 0.441, 22.036], [3.553, 3.936, 21.838], [1.025, 3.939, 22.034], [4.806, 7.439, 23.423], [1.958, 5.748, 20.088], [7.395, 9.19, 22.329], [2.141, 2.19, 22.321], [4.956, 0.307, 17.647], [5.952, 2.189, 23.85], [3.337, 7.451, 15.708], [1.569, 5.192, 17.447], [10.281, 6.576, 18.731], [4.806, 0.438, 23.422], [10.059, 3.938, 23.428], [8.76, 0.283, 19.758], [4.572, 5.719, 19.935], [1.028, 7.438, 22.036], [6.28, 7.44, 22.038], [4.426, 3.754, 19.884], [4.806, 3.939, 23.423], [5.953, 5.689, 23.851], [0.08, 2.41, 15.927], [6.198, 9.191, 18.277], [4.984, 7.461, 17.871], [7.393, 2.19, 22.328], [3.511, 2.187, 23.792], [3.513, 5.69, 23.793], [0.706, 5.688, 23.848], [10.058, 7.438, 23.428], [8.166, 3.0, 17.686], [8.759, 7.504, 19.603], [3.555, 7.435, 21.837], [5.269, 1.737, 19.896], [7.463, 0.444, 18.178], [8.804, 3.937, 21.846], [7.394, 5.69, 22.33], [5.953, 9.191, 23.85], [3.689, 0.494, 19.697], [2.312, 0.469, 18.146], [3.134, 1.814, 15.697], [6.937, 4.499, 13.773], [9.091, 9.203, 13.486], [7.886, 7.996, 17.807], [7.513, 7.08, 13.984], [10.38, 2.564, 13.925], [7.486, 3.008, 12.321], [5.245, 0.271, 11.953], [6.347, 1.848, 15.992], [10.462, 4.016, 19.176], [0.484, 7.773, 12.756], [1.519, 0.953, 11.627], [10.141, 0.775, 18.291], [7.362, 7.481, 11.608], [8.876, 8.094, 15.598], [2.658, 7.435, 12.623], [8.762, 1.509, 13.548], [5.67, 8.913, 15.996], [2.01, 2.562, 17.482]]}, "structure_after_r2SCAN": {"cell_angstrom": [10.5, 10.5, 29.0], "elements": "O O O Si O O Si O O Si Si Si O O Si Si O Si O Si O Si Si Si O O Si O Si O O O Si Si O O Si O O Si O O Si O O O O O O O O O O Si O Si Si O O Si O O O O O O O O Si O O O O Hf Hf O O O O O O O O Hf Hf O O Hf O O O Hf O O O O Hf Hf O O O O Hf O Hf O O O Hf O Hf Hf O O O O O Hf Hf Hf O O O Hf Hf O O Hf O Hf O O O Hf O Hf O O O O Hf O Hf O O O O O O Mg Gd Gd O O Gd Mg O Gd Gd O O O Gd", "tags": "0110111100111100010000100000110111010111101111010000110011100111100010102121122122212112121111111122221112222122121112211221221112222211211222111111111111111111111", "positions_angstrom": [[9.99, 1.163, 5.346], [7.009, 1.171, 10.905], [7.008, 6.238, 9.896], [6.334, 0.602, 7.136], [10.508, 8.398, 9.282], [6.485, 0.146, 13.627], [0.581, 5.518, 18.69], [0.963, 9.68, 11.363], [8.33, 4.993, 7.839], [7.31, 4.896, 9.103], [0.149, 1.373, 9.033], [3.72, 7.522, 9.253], [7.903, 9.245, 10.553], [9.72, 3.805, 12.325], [10.016, 8.405, 7.727], [2.273, 7.023, 6.956], [2.165, 5.665, 6.058], [6.191, 5.922, 14.083], [5.89, 4.426, 8.422], [10.462, 2.546, 6.136], [2.137, 4.033, 8.128], [7.879, 7.685, 5.913], [3.759, 3.04, 11.602], [8.198, 4.75, 6.222], [9.816, 9.944, 7.226], [5.176, 10.099, 6.584], [4.969, 8.501, 6.806], [7.59, 0.715, 6.118], [2.816, 1.863, 13.975], [5.058, 6.262, 12.919], [8.616, 7.689, 7.351], [3.24, 3.22, 13.16], [9.621, 4.834, 11.085], [1.253, 9.317, 9.824], [2.608, 6.528, 8.481], [8.269, 4.117, 10.285], [9.007, 10.452, 5.901], [0.927, 2.406, 10.064], [2.887, 4.044, 10.654], [7.81, 0.189, 9.916], [0.093, 7.025, 14.663], [3.49, 7.952, 6.362], [4.688, 7.572, 16.068], [8.34, 10.38, 15.478], [9.273, 0.896, 9.668], [1.337, 1.525, 13.403], [8.546, 9.016, 5.149], [9.406, 6.367, 11.59], [6.987, 0.029, 8.501], [0.841, 7.789, 7.006], [8.214, 6.169, 5.379], [1.482, 3.083, 5.775], [4.183, 6.695, 10.526], [4.077, 7.269, 12.076], [6.249, 7.796, 6.068], [5.566, 3.624, 7.024], [1.63, 3.898, 9.665], [5.51, 6.278, 15.535], [1.248, 0.193, 8.955], [2.477, 4.132, 6.543], [10.492, 2.224, 7.718], [3.345, 1.501, 11.15], [5.026, 8.609, 11.928], [2.764, 8.786, 9.648], [5.337, 3.083, 11.573], [5.664, 2.043, 7.336], [4.088, 3.887, 6.395], [4.992, 8.235, 8.395], [8.118, 0.05, 13.843], [6.736, 4.058, 5.975], [0.404, 4.884, 10.056], [9.41, 3.754, 5.792], [3.281, 0.597, 21.545], [5.88, 2.376, 17.786], [1.868, 5.854, 22.03], [9.789, 9.302, 19.523], [2.072, 9.446, 19.948], [8.489, 2.355, 23.51], [8.491, 9.351, 23.511], [7.243, 9.334, 19.868], [0.753, 0.604, 21.745], [6.004, 4.105, 21.745], [0.432, 9.355, 23.557], [1.384, 7.13, 16.222], [9.785, 0.603, 23.137], [3.907, 3.305, 17.709], [0.168, 8.776, 16.53], [1.87, 9.353, 22.03], [6.104, 4.054, 18.89], [8.49, 5.855, 23.512], [3.905, 0.654, 13.63], [8.15, 4.08, 19.296], [7.752, 2.266, 19.988], [2.388, 2.434, 19.804], [7.632, 5.94, 19.9], [4.599, 9.332, 19.546], [3.429, 7.593, 19.409], [5.032, 0.505, 15.346], [8.533, 7.598, 21.553], [3.239, 9.351, 23.503], [8.533, 0.599, 21.554], [0.431, 2.354, 23.558], [8.756, 1.642, 16.5], [2.056, 7.94, 17.957], [0.835, 9.588, 18.257], [6.005, 0.606, 21.745], [3.28, 4.101, 21.547], [0.752, 4.104, 21.742], [4.533, 7.604, 23.132], [1.663, 5.914, 19.84], [7.121, 9.355, 22.038], [1.868, 2.355, 22.03], [4.747, 0.45, 17.417], [5.679, 2.354, 23.558], [3.175, 7.526, 15.494], [1.35, 5.32, 17.221], [10.014, 6.734, 18.413], [4.532, 0.603, 23.13], [9.785, 4.103, 23.136], [8.531, 0.451, 19.484], [4.287, 5.883, 19.665], [0.754, 7.603, 21.744], [6.006, 7.605, 21.747], [4.184, 3.929, 19.616], [4.533, 4.103, 23.131], [5.68, 5.853, 23.559], [-0.158, 2.534, 15.772], [5.977, 9.362, 18.09], [4.748, 7.661, 17.693], [7.12, 2.355, 22.037], [3.238, 2.352, 23.501], [3.24, 5.855, 23.502], [0.433, 5.852, 23.557], [9.785, 7.603, 23.136], [7.918, 3.148, 17.463], [8.521, 7.655, 19.359], [3.282, 7.599, 21.546], [5.012, 1.901, 19.634], [7.229, 0.589, 17.948], [8.53, 4.102, 21.554], [7.12, 5.854, 22.039], [5.679, 9.356, 23.558], [3.446, 0.637, 19.431], [2.088, 0.574, 17.889], [3.057, 1.889, 15.56], [6.772, 4.462, 13.828], [8.903, 9.208, 13.32], [7.626, 8.137, 17.599], [7.375, 7.035, 13.903], [10.292, 2.626, 13.813], [7.394, 3.036, 12.307], [5.144, 0.261, 11.761], [6.293, 1.897, 15.786], [10.188, 4.177, 18.918], [0.361, 7.788, 12.631], [1.516, 1.037, 11.552], [9.879, 0.927, 18.017], [7.27, 7.522, 11.6], [8.686, 8.108, 15.495], [2.536, 7.406, 12.49], [8.702, 1.522, 13.476], [5.473, 9.018, 15.763], [1.743, 2.694, 17.316]]}, "run_times": ["melt and quench of 2 cells with the learned potential PET-MAD, 64 runs (163 atoms): 2,871 to 4,697 s each on 4 vCPUs (AMD EPYC).", "r²SCAN relaxation in VASP, 126 runs (163 atoms): 988 to 4,144 s each on 16 vCPUs (AMD EPYC, Intel Xeon).", "HSE06 single point in VASP, 4 runs (163 atoms): 1,244 to 1,640 s each on 16 vCPUs (AMD EPYC, Intel Xeon)."]}